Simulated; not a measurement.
{"formula": "LaAuAsF", "space_group": "P4/nmm", "property": "optical response and colour of a metal", "method": {"name": "r²SCAN", "program": "dft", "known_error": "In our tests on 21 metals, its reflectance near 633 nm missed the measured one by 4 percentage points in the median, but by 19 to 28 in copper, TiN and AuAl₂, and in an earlier test by 38 in VN."}, "notes": ["The spectrum is that of independent particles, without local fields or spin–orbit coupling. The free electrons' damping isn't calculated, but taken as 0.1 eV. The transitions between bands are smeared by 0.1 eV, and their lifetimes, which would smooth peaks and dips, are left out.", "A reflectance is a flat surface's at normal incidence, and the colour is that of its mirror reflection in daylight. They and ε are means over polarisations. The film is free-standing and has that mean ε, and the sunlight is AM1.5G. The sphere is far smaller than the wavelength, and a value for a range is a mean over photon energy.", "r²SCAN puts the filled d bands of Au too high, so any transitions from them begin too low, in a true metal by some tenths of an eV. r²SCAN misplaces the f levels of La, so the transitions from or to them are unreliable."], "caution": "Some of these results are doubtful; see the notes after them.", "values": {"unscreened_plasma_energy_of_free_electrons_eV": null, "polarisation_of_plasmon_and_onset": "none, as they are those of the mean ε", "lowest_plasmon_eV": null, "interband_onset_eV": null, "reflectance_percent": {"450 nm": 54, "550 nm": 46, "633 nm": 46, "650 nm": 45}, "permittivity_at_633_nm": {"ε1": 22, "ε2": 11}, "interband_ε2": {"0.5 eV": 5.0, "0.75 eV": 3.8, "1 eV": 3.0, "1.25 eV": 2.5, "1.5 eV": 2.1, "2 eV": 12, "3 eV": 17, "5 eV": 5.6}, "colour_CIELAB": {"L*": 74, "a*": 2, "b*": -6, "C*": 6}, "sunlight_absorbed_by_an_opaque_piece_percent": 59, "daylight_through_a_10_nm_film_percent": 24, "width_of_hyperbolic_range_eV": 0.0, "absorption_of_a_small_sphere_in_water_um2_per_um3": {"400 to 700 nm": 8.1, "700 to 1350 nm": 0.95}, "mean_interband_ε2_from_800_to_2500_nm": 3.1}, "structure": {"origin_choice": 2, "cell": {"a": 4.162, "c": 8.77}, "sites": [["La", "2c", 0.25, 0.25, 0.3199], ["Au", "2a", 0.75, 0.25, 0], ["As", "2c", 0.25, 0.25, 0.7967], ["F", "2b", 0.75, 0.25, 0.5]], "relaxed_in": "r²SCAN", "starting_structure": "a calculated one from the Alexandria database"}, "ground_state": {"method": "r²SCAN", "program": "dft", "energy_above_hull_meV_per_atom": 45, "magnetic_order": "none"}, "notes_on_the_results": {"notes": ["In this method it is a semimetal, whose few free carriers depend on how the Fermi level is smeared. Their plasma energy comes out about 0.3 eV (0.4 across c and 0.1 along c), which is too rough to count as a value, and the plasmon gets none either.", "Up to 8 eV, the mean ε₂ of the transitions between bands has local peaks of 25 at 2.7 eV and 6.6 at 6.6 eV. It is already over 1 at 0.3 eV, the lowest energy that is looked at, so no onset is given.", "At 633 nm, depending on the polarisation, it reflects 48% across c and 41% along c, a contrast of 6 points by the unrounded values.", "Between 0.5 and 5 eV, a small sphere of it in water absorbs with its most prominent peak at 4.08 eV, where its cross-section for each volume is 54 μm² per μm³ and ε is −0.32 + 4.8i for the polarisation that absorbs most. The sphere's plasmon needs ε₁ near −3.5 and a small ε₂.", "From 6.67 eV to 7.67 eV, ε₁ is negative for one polarisation and positive for another, and that is the widest of several such stretches. But to count as hyperbolic it has to be larger in size than ε₂ in both, and no such range is 0.05 eV wide. Within that stretch it comes nearest at 7.30 eV, where ε is 0.89 + 4.9i across c and −0.84 + 4.5i along c.", "The remaining notes are on the crystal's structure and ground state.", "The ground state's bands, in r²SCAN, touch or overlap only slightly, and that functional can close a real gap."]}, "run_times": {"this_property": ["r²SCAN single point with independent-particle optics (8 atoms, 384 k-points, 192-point k-mesh for the optics, 122 bands, k·p interpolation between the k-points): 80 s on 4 vCPUs (AMD EPYC)."]}}